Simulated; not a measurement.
{"material": "amorphous SiO₂/largely crystalline HfO₂ with an oxide layer of 50% In and 50% Th", "family": "dipole layers between amorphous silica and largely crystalline hafnia", "design": {"dopant": "Th", "codopant": "In", "share": 50}, "added_cations_1e14_per_cm2": {"In": 3.63, "Th": 3.63}, "method": "Learned potentials made this structure. NEP89 quenched the two films, and PET-MAD relaxed them, and then, with every mass set to 25 u, melted the middle of the stack at 5000 K, held it at 3200 K for 4.5 ps, cooled it to 1400 K in 9 ps and then to 100 K, and relaxed it. r²SCAN at 500 eV (PAW, Γ point, dipole correction) then relaxed it for up to 12 steps, towards 0.12 eV/Å. Atoms tagged 0 stayed where the potentials put them, and those tagged 2 moved as one body. The undoped stacks' and crystalline oxides' values were calculated beforehand in the DFT code, with the same PAW files. A threshold shift is the vacuum step of a blank, which is the same stack with a layer of HfO₂, less this stack's.", "check_against_measurements": "This method missed its check: for six elements, differences between mean shifts were 0.32 V off, where 0.25 was allowed and predicting no change gives 0.44. That supports a large change's direction, and not its size. The other quantities are unchecked. No measured shift was compared for In. No measured shift was compared for Th.", "limits": "There is no silicon channel, gate metal or fixed charge, and the layer was put at the interface by hand. The potentials have no explicit long-range electrostatics. PET-MAD's energies favour large dipoles more than r²SCAN's do, so it probably exaggerates differences between layers. The slab's free faces can set its gap. The melt's height is fixed by an assumed volume for each oxide, which the added thickness mostly repeats.", "note": "This is one small glass. Its step scatters from glass to glass by 0.6 to 1.2 V, depending on the layer, so only the mean of many is a prediction. A state's shares are as the DFT code divides it among the atoms, and another division would give other shares.", "zero_of_the_shifts": "The blank only adds HfO₂ to HfO₂, which should shift nothing, yet its vacuum step lies 0.26 ± 0.05 V from that of the stack with no layer, for an unknown cause. So the zero of these shifts is unsure by about that much, and those from the blank were mostly more negative than the measured ones. This layer's mean shift is negative from the blank and positive from the stack with no layer, so the calculation doesn't show which way it moves a threshold.", "threshold_shift_of_all_cells_V": {"mean": -0.2, "standard_error": 0.065, "cells": 126, "mean_from_the_stack_with_no_layer": 0.063}, "r2SCAN": {"vacuum_step_hafnia_less_silica_eV": -1.589, "slab_gap_eV": 3.878, "highest_filled_state_shares": {"O": 0.94, "Si": 0.0, "Hf": 0.06, "Th": 0.0, "In": 0.0}, "lowest_empty_state_shares": {"O": 0.59, "Si": 0.03, "Hf": 0.08, "Th": 0.04, "In": 0.27}, "threshold_shift_V": 0.498, "largest_force_left_eV_per_angstrom": 0.146, "dopants": {"In": {"effective_coordination_number": 4.57, "oxygen_bond_angstrom": 2.087, "share_of_its_oxygens_on_Si": 0.38, "share_of_its_oxygens_on_Hf": 0.56}, "Th": {"effective_coordination_number": 6.03, "oxygen_bond_angstrom": 2.355, "share_of_its_oxygens_on_Si": 0.32, "share_of_its_oxygens_on_Hf": 0.68}}, "Si_O_Si_bridges": 42, "oxygens_on_one_Si": 12, "O_O_bonds": 0}, "structure_from_the_learned_potentials": {"cell_angstrom": [10.5, 10.5, 29.0], "elements": "O O O Si O O Si Si O O O O O O Si O O Si Si O O O Si O O Si Si Si Si O O O Si Si O O O O O O O O O Si O Si O O O O O O Si Si Si O Si O Si O Si O O Si O Si Si O O O O O O O Hf Hf O O O Hf O O O Hf O Hf Hf O O O O Hf O Hf O O Hf O Hf O Hf O O Hf O Hf O O O O O O Hf O O O O Hf Hf Hf O O O O O Hf O Hf O O O Hf Hf Hf O O Hf O Hf O O O O O Th O O Th O In In O O O O In O In O Th O O O O O Th", "tags": "0101010001001100011110011111000000101000011100110011001110000000111100112121111221111222211111112111122221221222211122112221111212112112212211211111111111111111111111", "positions_angstrom": [[1.491, 1.993, 8.71], [2.103, 4.247, 10.046], [9.067, 2.102, 5.204], [6.047, 9.599, 10.705], [9.126, 8.83, 7.362], [1.069, 6.188, 11.399], [10.117, 4.784, 8.086], [3.852, 3.66, 6.373], [1.049, 8.034, 7.428], [5.113, 8.506, 10.008], [8.272, 7.332, 5.361], [5.706, 0.946, 7.931], [7.165, 10.01, 9.594], [0.193, 10.163, 8.921], [5.2, 6.271, 6.988], [8.322, 10.027, 5.166], [3.523, 3.583, 7.933], [0.935, 0.822, 9.786], [2.118, 4.945, 11.501], [1.482, 3.927, 12.622], [9.075, 6.4, 11.777], [2.605, 4.09, 5.461], [10.39, 8.672, 8.364], [0.072, 1.534, 10.968], [9.256, 4.455, 13.668], [7.381, 2.587, 11.282], [6.526, 8.878, 13.635], [8.324, 5.105, 12.488], [1.323, 4.971, 5.835], [8.034, 4.657, 5.558], [4.728, 7.453, 5.982], [4.507, 6.543, 8.435], [7.152, 0.854, 8.682], [3.943, 8.838, 6.278], [2.622, 7.946, 10.112], [4.949, 4.838, 6.283], [10.024, 5.018, 9.665], [9.481, 3.463, 7.382], [6.614, 1.457, 5.485], [8.233, 0.871, 7.463], [0.058, 4.29, 5.096], [8.266, 3.951, 11.34], [5.833, 2.993, 11.548], [3.916, 7.929, 9.113], [1.112, 4.947, 7.463], [1.286, 8.006, 5.816], [7.48, 2.033, 9.757], [3.692, 2.263, 10.207], [4.82, 10.1, 5.851], [6.773, 6.34, 7.249], [7.928, 1.727, 12.564], [10.104, 7.671, 9.616], [9.26, 3.594, 5.765], [5.319, 1.043, 6.341], [2.697, 3.023, 9.19], [3.158, 9.057, 12.523], [4.627, 1.905, 11.457], [9.29, 6.03, 7.446], [9.034, 8.709, 5.737], [0.013, 8.662, 5.088], [8.076, 6.075, 6.365], [2.578, 8.879, 5.427], [1.52, 6.485, 5.338], [8.101, 0.973, 5.84], [6.672, 8.91, 12.006], [2.104, 9.001, 11.281], [10.2, 6.372, 10.56], [2.344, 6.888, 20.249], [3.565, 8.89, 7.857], [4.25, 2.17, 5.945], [5.252, 0.439, 11.157], [7.955, 8.358, 14.149], [6.978, 5.34, 23.206], [7.92, 5.791, 18.052], [4.266, 5.578, 23.306], [2.956, 8.745, 19.415], [3.941, 10.367, 18.445], [8.417, 1.251, 21.037], [10.25, 10.144, 14.782], [4.383, 1.675, 23.345], [8.29, 0.226, 23.348], [6.493, 1.138, 19.322], [3.228, 2.928, 16.54], [6.942, 1.466, 15.179], [1.54, 1.658, 14.181], [7.048, 7.268, 22.519], [1.484, 3.534, 21.737], [5.344, 7.29, 23.739], [0.064, 3.458, 23.325], [9.544, 6.648, 15.792], [2.967, 5.236, 17.572], [0.452, 7.3, 17.148], [5.449, 8.717, 16.875], [3.198, 0.875, 16.894], [7.487, 8.987, 18.782], [1.187, 9.781, 19.847], [9.64, 9.048, 23.141], [0.75, 3.985, 15.792], [3.729, 5.421, 19.462], [2.216, 3.908, 19.791], [6.123, 10.341, 17.842], [8.107, 8.026, 23.912], [8.393, 6.15, 21.375], [9.256, 5.077, 22.9], [5.773, 1.924, 21.912], [1.484, 3.738, 17.657], [2.797, 2.084, 22.264], [4.976, 5.365, 21.491], [3.952, 4.945, 14.803], [2.412, 4.99, 22.743], [3.061, 10.467, 23.505], [8.565, 8.981, 21.431], [6.468, 3.846, 21.758], [5.27, 7.832, 14.013], [3.45, 9.569, 21.211], [5.16, 4.249, 18.697], [10.339, 6.737, 23.385], [4.256, 8.904, 22.975], [9.955, 0.547, 16.554], [9.227, 5.419, 19.481], [4.713, 3.625, 23.82], [5.574, 10.485, 23.466], [8.101, 3.265, 22.804], [0.3, 5.413, 18.001], [5.271, 1.215, 16.493], [9.502, 9.272, 19.418], [9.428, 3.432, 18.205], [9.467, 1.769, 22.682], [3.148, 10.005, 15.502], [0.288, 0.32, 23.293], [5.453, 6.116, 16.527], [4.937, 4.229, 16.713], [6.91, 0.085, 21.84], [8.21, 2.112, 19.26], [9.44, 0.675, 18.634], [2.959, 7.318, 23.201], [1.77, 0.188, 21.772], [7.74, 0.447, 16.68], [1.376, 6.795, 21.994], [5.881, 8.739, 21.572], [0.462, 1.822, 21.218], [0.11, 5.077, 21.241], [0.918, 8.764, 22.108], [9.965, 7.347, 19.269], [3.728, 7.624, 15.867], [3.583, 5.45, 11.876], [6.202, 10.384, 14.183], [8.949, 4.526, 16.069], [1.447, 7.448, 15.294], [2.449, 3.554, 14.45], [6.44, 7.224, 18.071], [2.121, 10.5, 10.584], [4.596, 7.261, 19.135], [3.943, 1.948, 12.929], [6.939, 5.509, 13.124], [5.0, 5.875, 13.2], [9.015, 2.083, 15.278], [2.972, 0.257, 13.572], [10.094, 9.122, 17.346], [10.164, 2.244, 13.036], [7.738, 3.887, 20.216], [1.224, 1.479, 17.238], [2.29, 8.102, 17.629], [0.654, 8.775, 11.987], [6.649, 3.443, 15.834], [10.123, 8.125, 13.889]]}, "structure_after_r2SCAN": {"cell_angstrom": [10.5, 10.5, 29.0], "elements": "O O O Si O O Si Si O O O O O O Si O O Si Si O O O Si O O Si Si Si Si O O O Si Si O O O O O O O O O Si O Si O O O O O O Si Si Si O Si O Si O Si O O Si O Si Si O O O O O O O Hf Hf O O O Hf O O O Hf O Hf Hf O O O O Hf O Hf O O Hf O Hf O Hf O O Hf O Hf O O O O O O Hf O O O O Hf Hf Hf O O O O O Hf O Hf O O O Hf Hf Hf O O Hf O Hf O O O O O Th O O Th O In In O O O O In O In O Th O O O O O Th", "tags": "0101010001001100011110011111000000101000011100110011001110000000111100112121111221111222211111112111122221221222211122112221111212112112212211211111111111111111111111", "positions_angstrom": [[1.491, 1.993, 8.71], [2.088, 4.312, 9.932], [9.067, 2.102, 5.204], [6.078, 9.58, 10.642], [9.126, 8.83, 7.362], [1.066, 6.163, 11.427], [10.117, 4.784, 8.086], [3.852, 3.66, 6.373], [1.049, 8.034, 7.428], [5.073, 8.498, 10.032], [8.272, 7.332, 5.361], [5.706, 0.946, 7.931], [7.159, 9.955, 9.493], [0.205, 10.161, 8.872], [5.2, 6.271, 6.988], [8.322, 10.027, 5.166], [3.523, 3.583, 7.933], [0.966, 0.79, 9.733], [2.173, 4.958, 11.402], [1.652, 3.832, 12.462], [9.08, 6.398, 11.704], [2.605, 4.09, 5.461], [10.39, 8.672, 8.364], [0.059, 1.454, 10.889], [9.48, 4.417, 13.482], [7.398, 2.583, 11.304], [6.717, 8.758, 13.502], [8.443, 5.049, 12.401], [1.323, 4.971, 5.835], [8.034, 4.657, 5.558], [4.728, 7.453, 5.982], [4.507, 6.543, 8.435], [7.152, 0.854, 8.682], [3.943, 8.838, 6.278], [2.573, 7.883, 10.013], [4.949, 4.838, 6.283], [10.046, 5.014, 9.66], [9.481, 3.463, 7.382], [6.614, 1.457, 5.485], [8.233, 0.871, 7.463], [0.058, 4.29, 5.096], [8.318, 3.913, 11.246], [5.847, 3.037, 11.477], [3.912, 7.915, 9.095], [1.112, 4.947, 7.463], [1.286, 8.006, 5.816], [7.505, 1.961, 9.808], [3.656, 2.301, 10.241], [4.82, 10.1, 5.851], [6.773, 6.34, 7.249], [7.895, 1.799, 12.665], [10.109, 7.67, 9.603], [9.26, 3.594, 5.765], [5.319, 1.043, 6.341], [2.683, 3.033, 9.173], [3.254, 8.966, 12.343], [4.674, 1.909, 11.406], [9.29, 6.03, 7.446], [9.034, 8.709, 5.737], [0.013, 8.662, 5.088], [8.076, 6.075, 6.365], [2.578, 8.879, 5.427], [1.52, 6.485, 5.338], [8.101, 0.973, 5.84], [6.83, 8.917, 11.88], [2.141, 8.976, 11.164], [10.232, 6.373, 10.53], [2.701, 6.691, 19.909], [3.565, 8.89, 7.857], [4.25, 2.17, 5.945], [5.309, 0.45, 11.095], [8.107, 8.146, 13.996], [7.323, 5.15, 22.845], [8.225, 5.582, 17.777], [4.611, 5.387, 22.945], [3.309, 8.558, 19.111], [4.29, 10.186, 18.166], [8.786, 1.099, 20.689], [10.337, 10.086, 14.544], [4.728, 1.484, 22.985], [8.635, 0.035, 22.987], [6.839, 0.598, 19.28], [3.519, 2.784, 16.206], [7.262, 1.419, 14.922], [1.684, 1.51, 14.002], [7.392, 7.077, 22.159], [1.829, 3.343, 21.376], [5.689, 7.1, 23.378], [0.409, 3.267, 22.964], [9.804, 6.541, 15.596], [3.281, 5.104, 17.233], [0.756, 7.14, 16.908], [5.78, 8.564, 16.552], [3.532, 0.746, 16.665], [7.882, 8.762, 18.343], [1.595, 9.595, 19.506], [9.985, 8.857, 22.78], [1.006, 3.835, 15.498], [4.075, 5.234, 19.115], [2.548, 3.729, 19.427], [6.39, 10.169, 17.557], [8.452, 7.835, 23.552], [8.738, 5.96, 21.014], [9.601, 4.886, 22.539], [6.118, 1.733, 21.552], [1.784, 3.569, 17.348], [3.142, 1.893, 21.903], [5.321, 5.174, 21.13], [4.173, 4.85, 14.526], [2.757, 4.799, 22.382], [3.406, 10.276, 23.144], [8.91, 8.79, 21.07], [6.813, 3.655, 21.397], [5.424, 7.733, 13.75], [3.826, 9.397, 20.868], [5.463, 4.023, 18.335], [10.684, 6.546, 23.025], [4.6, 8.714, 22.614], [10.282, 0.465, 16.349], [9.545, 5.177, 19.18], [5.058, 3.434, 23.459], [5.919, 10.294, 23.105], [8.446, 3.074, 22.443], [0.576, 5.209, 17.685], [5.565, 1.119, 16.292], [9.78, 9.055, 19.085], [9.731, 3.197, 17.886], [9.812, 1.579, 22.322], [3.408, 9.87, 15.314], [0.633, 0.129, 22.932], [5.795, 5.948, 16.183], [5.219, 4.088, 16.36], [7.255, -0.106, 21.479], [8.461, 1.806, 18.858], [9.875, 0.489, 18.431], [3.304, 7.127, 22.84], [2.114, -0.003, 21.411], [8.049, 0.662, 16.692], [1.721, 6.604, 21.633], [6.226, 8.548, 21.212], [0.825, 1.635, 20.867], [0.443, 4.874, 20.877], [1.263, 8.573, 21.748], [10.312, 7.146, 18.943], [3.981, 7.423, 15.615], [3.635, 5.522, 11.689], [6.482, 10.238, 14.134], [9.211, 4.415, 15.858], [1.704, 7.333, 15.024], [2.72, 3.388, 14.2], [6.787, 7.053, 17.675], [2.192, 10.484, 10.479], [4.95, 7.048, 18.764], [4.072, 1.891, 12.915], [7.082, 5.355, 13.129], [5.172, 5.769, 12.91], [9.307, 2.013, 15.065], [3.085, 0.121, 13.426], [10.452, 9.0, 17.032], [10.337, 2.184, 12.944], [8.034, 3.622, 19.828], [1.554, 1.37, 16.998], [2.593, 7.901, 17.357], [0.692, 8.803, 11.845], [6.93, 3.334, 15.5], [10.295, 8.003, 13.765]]}, "run_times": ["melt and quench of 2 cells with the learned potential PET-MAD, 64 runs (166 atoms): 2,127 to 7,478 s each on 4 vCPUs (AMD EPYC, Intel Xeon).", "r²SCAN relaxation, 128 runs (166 atoms): 109 to 1,569 s each on 16 vCPUs (AMD EPYC, Intel Xeon).", "HSE06 single point, 4 runs (166 atoms): 486 to 1,029 s each on 16 vCPUs (AMD EPYC, Intel Xeon)."]}